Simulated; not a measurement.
{"formula": "Au6In2Si", "space_group": "R-3m", "property": "band gap", "method": {"name": "HSE06, without phonons or spin–orbit coupling", "program": "dft", "known_error": "In our tests HSE06 closed several narrow gaps, of up to 0.3 eV, and an optical one of 0.75 eV. A zero can also be false where the real crystal has a lower symmetry."}, "structure": {"cell": {"a": 6.888, "c": 12.751}, "sites": [["Au", "18h", 0.141, 0.859, 0.5915], ["In", "6c", 0, 0, 0.2234], ["Si", "3a", 0, 0, 0]], "relaxed_in": "r²SCAN", "starting_structure": "a calculated one from the Alexandria database"}, "values": {"band_gap_eV": 0.0, "band_gap_with_spin_orbit_eV": null}, "ground_state": {"method": "r²SCAN", "program": "dft", "energy_above_hull_meV_per_atom": 50, "band_gap_eV": 0.0, "band_gap_with_spin_orbit_eV": 0.0, "magnetic_order": "none"}, "notes_on_the_results": {"notes": ["HSE06 with spin–orbit coupling wasn't run, since so plain a metal would have no gap with it either."]}, "run_times": {"this_property": ["HSE06 single point with band energies (9 atoms, 80 k-points, bands at 6 k-points): 29 s on 16 vCPUs (AMD EPYC)."]}}